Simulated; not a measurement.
{"formula": "FeNi5Al2", "space_group": "Pbam", "property": "Bader charges", "method": {"name": "r²SCAN, with Bader's analysis of the density", "program": "our DFT code", "known_error": "In our tests on over 100 crystals, our DFT code's and VASP's mean charges of an element differed by 0.01 e in the median, and by about 0.3 e at most, in perchlorates, where our DFT code's match a calculation with all the electrons."}, "notes": ["A Bader charge is not an oxidation state: in a salt it's usually smaller, and in an alloy it also counts how the atoms share the space.", "Our own script averages the atoms' charges, and gives any maximum of the density on a bond between two like atoms of a non-metal or metalloid to those atoms.", "Electrons between the atoms, as in an electride, count as an atom's unless the density has a maximum there.", "The remaining notes are on the crystal's structure and ground state.", "r²SCAN puts the magnetic metals Cr, Fe and Co too low in energy beside many of their compounds, so one that has been made can seem unstable, most of all where that element is among its competing phases.", "r²SCAN can give a metal moments that are too large, or that the real one lacks, and can choose the wrong order."], "values": {"mean_charges_e": {"Fe": 0.21, "Ni": -0.83, "Al": 1.96}, "mean_basin_volumes_Å3": {"Fe": 11.2, "Ni": 13.6, "Al": 5.3}}, "structure": {"cell": {"a": 4.976, "b": 9.944, "c": 3.628}, "sites": [["Fe", "2a", 0, 0, 0], ["Ni", "2c", 0, 0.5, 0], ["Ni", "4g", 0.036, 0.2471, 0], ["Ni", "4h", 0.22, 0.8831, 0.5], ["Al", "4h", 0.2107, 0.6355, 0.5]], "relaxed_in": "r²SCAN", "starting_structure": "a calculated one from the Alexandria database"}, "ground_state": {"method": "r²SCAN", "program": "our DFT code", "energy_above_hull_meV_per_atom": 17, "magnetic_order": "ferromagnetic"}, "run_times": {"this_property": ["Our DFT code, r²SCAN single point with Bader charges (16 atoms, 512 k-points, spin-polarised): 56 s on 16 vCPUs (AMD EPYC)."]}}